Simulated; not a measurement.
{"material": "amorphous Sn₇₁Al₂₉ oxide", "nominal_atomic_percent": {"Al": 10.16, "O": 64.97, "Sn": 24.87}, "how_its_cells_were_made": "The learned potential PET-MAD-S 1.6 cooled 6 melts of about 99 atoms (starting temperature 3300 to 4000 K) at 73 to 260 K/ps, with its pressure corrected to DFT's, to 45% of their starting temperature, and then to 300 K in a few ps. VASP, in r²SCAN+rVV10 without spin, then relaxed each glass's atoms and volume at 0 K. Springs kept the hot anions from pairing. So fast a quench leaves more disorder than a real glass has, and the composition may really crystallise or unmix.", "cell": "Number 2 of 6. One cell's values scatter about the glass's.", "atoms_in_the_cell": {"Al": 10, "O": 65, "Sn": 25}, "structure": {"method": "A learned potential's quench, last relaxed in r²SCAN+rVV10 by our DFT code.", "cubic_cell_side_angstrom": 10.69, "positions_angstrom": {"Al": [[2.4, 10.24, 9.62], [5.54, 1.11, 1.54], [9.36, 7.74, 1.88], [4.93, 4.65, 9.26], [3.86, 4.39, 4.6], [7.21, 2.7, 10.37], [7.11, 5.27, 0.61], [9.68, 3.05, 8.3], [10.2, 2.2, 0.18], [9.66, 5.4, 3.78]], "O": [[5.43, 1.75, 7.77], [10.54, 1.55, 9.23], [9.73, 3.77, 10.05], [2.87, 4.26, 2.89], [2.47, 6.62, 7.63], [9.22, 9.46, 9.47], [10.46, 3.86, 4.27], [7.25, 2.11, 5.46], [1.38, 9.9, 8.18], [0.58, 3.82, 7.61], [4.16, 2.71, 5.22], [0.02, 8.45, 3.03], [6.86, 8.29, 10.17], [3.35, 3.76, 8.67], [3.0, 6.94, 3.5], [9.36, 1.33, 3.78], [8.2, 9.6, 4.65], [8.62, 6.98, 3.35], [1.65, 2.17, 3.94], [3.32, 9.35, 2.11], [7.16, 6.31, 5.73], [6.58, 4.39, 9.86], [10.61, 10.25, 5.93], [8.69, 4.19, 7.15], [8.37, 9.23, 1.8], [1.15, 8.09, 5.62], [2.23, 4.6, 5.47], [5.96, 10.1, 1.28], [5.07, 10.52, 4.01], [1.41, 10.01, 0.29], [5.54, 1.96, 0.02], [1.87, 1.6, 6.56], [1.45, 2.53, 0.77], [3.97, 9.34, 9.49], [3.11, 1.18, 9.36], [5.19, 4.95, 3.38], [8.05, 4.56, 3.69], [7.4, 3.63, 1.29], [10.08, 6.26, 5.3], [2.45, 10.3, 4.35], [9.92, 1.94, 6.74], [9.97, 2.74, 1.83], [7.96, 2.4, 8.73], [4.14, 4.36, 0.29], [8.53, 6.3, 0.77], [5.77, 6.35, 1.19], [5.9, 8.04, 3.52], [3.93, 1.66, 2.02], [7.5, 6.67, 8.23], [10.4, 6.12, 8.72], [3.62, 8.4, 5.83], [8.41, 1.34, 0.35], [4.82, 6.43, 9.01], [5.94, 8.64, 7.29], [1.54, 5.16, 10.53], [9.24, 8.11, 6.88], [6.76, 10.54, 9.12], [4.44, 5.86, 5.64], [3.74, 0.1, 6.86], [8.34, 10.56, 7.25], [5.59, 4.44, 7.5], [3.24, 7.18, 0.68], [6.81, 1.28, 2.75], [10.69, 5.31, 2.24], [0.05, 7.56, 0.71]], "Sn": [[6.75, 6.18, 3.82], [2.52, 6.64, 5.65], [3.88, 5.67, 1.89], [3.36, 2.53, 0.15], [5.71, 6.51, 7.12], [8.75, 0.75, 5.51], [0.77, 3.03, 5.73], [9.95, 8.39, 4.96], [10.31, 5.62, 0.1], [3.55, 2.19, 7.34], [5.15, 10.35, 8.12], [3.46, 1.26, 3.95], [1.62, 5.2, 8.58], [7.75, 10.12, 0.11], [3.96, 8.78, 3.88], [10.19, 10.69, 8.07], [6.89, 9.85, 3.16], [1.6, 8.53, 1.57], [8.25, 2.69, 2.89], [0.98, 3.5, 2.57], [9.1, 6.1, 7.11], [6.96, 3.04, 7.15], [7.77, 8.72, 8.2], [4.97, 7.82, 10.5], [2.01, 9.85, 6.23]]}}, "density": {"method": "The volume that VASP's r²SCAN+rVV10 gave after the learned potential's quench.", "known_error": "It was 4% from the measured density (root mean square) in 45 oxide glasses and dense films.", "g_per_cm3": 5.81}, "thermal_conductivity": {"method": "Calculated by the harmonic theory of Allen and Feldman, in r²SCAN+rVV10 without spin, by our plane-wave PAW DFT code. That relaxed the cell's atoms again at its volume, to 0.003 eV/Å, and found its force constants by perturbation theory, at 500 eV and Γ. They were interpolated to 4×4×4 wavevectors, with the long-ranged forces of the Born charges. A mode's diffusivity sums its couplings to the others by the heat flux, and we gave that sum's delta function a Gaussian's standard deviation of 1.3 meV, which is four spacings of the lower half of the modes. The modes have Bose–Einstein statistics, and the structure is frozen at every temperature. Anharmonicity, the long free paths of sound waves, any electrons' heat and a film's interfaces are left out.", "known_error": "It usually reads low, and it failed its check on films. For about 55 bulk oxide glasses at room temperature, it gave a median 0.8 of the measured value, and 0.65 to 1.1 for eight in ten. About a quarter of those were measured as diffusivities, which we multiplied by our own heat capacities. For 19 oxide and nitride films the median was 0.8 too, but that range was 0.5 to 1.6, and it predicted the changes between one laboratory's films no better than assuming none. In–Zn and In–Ga–Zn oxides read 0.45 to 0.75, and no oxide of Hf or Zr could be checked. Other temperatures are nearly unchecked, and the cold values can be much lower still, as Si₃N₄'s was at 100 K.", "at_300_k_w_per_m_k": 0.796, "along_x_y_and_z_at_300_k_w_per_m_k": [0.79, 0.804, 0.795], "by_temperature_w_per_m_k": {"100 K": 0.393, "150 K": 0.544, "200 K": 0.656, "250 K": 0.737, "300 K": 0.796, "400 K": 0.871, "500 K": 0.913, "600 K": 0.938}}, "dielectric_response": {"method": "Perturbation theory in r²SCAN+rVV10 by our DFT code, on a shifted 2×2×2 mesh, with the ions' part from the harmonic modes at Γ. One soft mode can dominate that part in a cell.", "known_error": "These weren't themselves checked against measurements. In 356 oxide cells both constants were a median 2% above those of a method in VASP, whose static constant erred by about 25% against measured oxides. That one was 1.6 to 1.8 times too high for five of nine films with much La or Zr, and only 0.4 to 0.6 of the four highest measured constants, those of Nb₂O₅, SrTa₂O₆, LaLuO₃ and a bismuth borate.", "electronic_dielectric_constant": 3.93, "static_dielectric_constant": 12.5, "mean_born_charges_e": {"Al": 2.93, "O": -2.01, "Sn": 4.06}}, "notes_on_the_results": {"remarks": ["1 of the 6 melts showed Bragg peaks at first, and ended amorphous only when cooled again, faster."]}, "run_times": ["r²SCAN+rVV10 relaxation, perturbation theory with a field and Allen–Feldman sums in our DFT code (100 atoms): 499 s on 16 vCPUs (AMD EPYC)."]}